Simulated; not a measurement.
{"formula": "Mg14ZrBi", "space_group": "Amm2", "property": "orbital make-up of the electronic states", "method": {"name": "r²SCAN, with Löwdin's projections of the states", "program": "our DFT code", "known_error": "In our tests on 61 crystals, our DFT code and VASP agreed within 0.05 eV on a centre and 1 point on a share nine times in ten, but another choice of orbitals often changes a share by 10 to 60% of itself, and typically moves a centre by 0.1 eV, or by 0.3 for an early metal's d and 0.7 for a metal's p."}, "notes": ["Our DFT code projects the states on free atoms' orbitals, made orthogonal by Löwdin's method, and our own script averages over energy, so counts and shares are approximate.", "A shell's centre is the mean energy of the middle 80% of its filled states, over all its element's atoms, and its marks are the means around their 10% and 90% points. Its count includes its share of the bonds, so a formally empty shell has one too.", "Energies are from the Fermi level, and states are counted down to −17 eV. A shell may have gaps between its marks, so its centre is a mean and needn't be a level. Weight in a distant band can pull a mark far out, and the centre too.", "Densities of states are of both spins, and are converged to about 5%, except beside narrow peaks and in dips. Those at the Fermi level are averaged over about 0.1 eV, so beside a steep edge they take in its tail.", "These states are calculated without spin–orbit coupling, which would split Bi 6p."], "caution": "Some of these results are doubtful; see the notes after them.", "values": {"filled_shells": {"Zr 4d": {"electrons_per_atom": 3.8, "centre_eV": -1.37, "lower_mark_eV": -3.6, "upper_mark_eV": -0.2}, "Bi 6s": {"electrons_per_atom": 1.9, "centre_eV": -11.74, "lower_mark_eV": -11.9, "upper_mark_eV": -7.7}, "Bi 6p": {"electrons_per_atom": 4.3, "centre_eV": -3.56, "lower_mark_eV": -5.5, "upper_mark_eV": -1.4}}, "states_at_the_fermi_level_per_eV_per_atom": 0.43, "mean_states_per_eV_per_atom_in_ranges_from_the_fermi_level": {"−1.5 to 0 eV": 0.43, "−0.3 to 0 eV": 0.42, "0 to 0.3 eV": 0.48, "0 to 1.5 eV": 0.48}, "shares_at_the_fermi_level_percent": {"Zr 4d": 23, "Bi 6p": 3, "the rest": 73}, "states_at_the_fermi_level_per_eV_per_atom_of_its_element": {"Zr 4d": 1.58, "Bi 6s": 0.012, "Bi 6p": 0.23}}, "structure": {"cell": {"a": 10.421, "b": 6.285, "c": 11.135}, "sites": [["Mg", "2a", 0, 0, 0.0003], ["Mg", "2a", 0, 0, 0.5], ["Mg", "4c", 0.2466, 0, 0.1669], ["Mg", "4c", 0.2491, 0, 0.6615], ["Mg", "4d", 0, 0.2496, 0.7496], ["Mg", "4e", 0.5, 0.2467, 0.7479], ["Mg", "8f", 0.2454, 0.2448, 0.4134], ["Zr", "2b", 0.5, 0, 0.4972], ["Bi", "2b", 0.5, 0, -0.001]], "relaxed_in": "r²SCAN", "starting_structure": "a calculated one from the Materials Project"}, "ground_state": {"method": "r²SCAN", "program": "our DFT code", "energy_above_hull_meV_per_atom": 73, "magnetic_order": "antiferromagnetic"}, "notes_on_the_results": {"notes": ["Within 1.5 eV of the Fermi level the density of states, per eV and atom and averaged over about 0.1 eV, is highest (0.53) at +0.95 eV. Within 1.5 eV of the Fermi level it is lowest (0.38) at −0.90 eV.", "The rest of the states lies in shells that aren't named, such as most elements' outer s, or in no orbital, as between the atoms. At the Fermi level it is so large that the named shells are a poor description. Most metals' empty p shells aren't projected on, so their neighbours' counts and shares take in part of that weight.", "The remaining notes are on the crystal's structure and ground state.", "Learned potentials relaxed some other structures of this formula and put them higher, and DFT didn't calculate them, so one may still be lower.", "Only some starts reach its moments, and DFT often gives such a metal moments that the real one lacks, so this one's may not be real."]}, "run_times": {"this_property": ["Our DFT code, r²SCAN single point with density of states (32 atoms, 6×6×6 k-mesh, 11×11×11 k-mesh for the density of states, spin-polarised): 35 min on 16 vCPUs (Intel Xeon)."]}}